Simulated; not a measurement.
{"formula": "LiSmCu2P2", "space_group": "P-3m1", "property": "phonon-limited electrical resistivity", "method": {"name": "Harmonic phonons and their coupling to the electrons by linear response in r²SCAN, without spin–orbit coupling, and then the Boltzmann equation, whose result our own script scales to the converged plasma energy", "program": "our DFT code", "known_error": "In our tests it gave 0.35 to 1.6 times the measured resistivities of 37 compounds, and typically 0.85 times, but no crystal in those tests has 4f moments."}, "notes": ["The mesh of phonons stands for a supercell 12 Å wide. The electrons' smearing of 0.4 eV, with which the phonons were calculated, can hide a weak charge-density wave. For the sums over the Fermi surface, the phonons and their coupling were interpolated onto a much denser mesh.", "The resistivity that is given without an axis is the inverse of the conductivity's mean over directions, the mean free path is a mean too, and the plasma energy a root mean square.", "The 4f moments of Sm, which would scatter the carriers too, are left out.", "In our tests on 20 superconductors, λ in r²SCAN was typically 1.5 times the value inferred from experiment.", "The remaining notes are on the crystal's structure and ground state.", "Sm is calculated as trivalent, with its 4f electrons held in the core, so their moment and levels are left out. Its PAW file is pslibrary's, regenerated with an added f projector that was set by agreement with VASP."], "caution": "Some of these results are doubtful; see the notes after them.", "values": {"resistivity_300K_microohm_cm": 34, "resistivity_by_axis_300K_microohm_cm": {"a": 35, "c": 32}, "resistivity_rise_300K_percent_per_K": 0.37, "resistivity_77K_microohm_cm": 4.9, "resistivity_of_8nm_wire_along_best_of_three_axes_300K_microohm_cm": 130, "current_weighted_mean_free_path_300K_nm": 24, "drude_lifetime_300K_fs": 34, "electronic_thermal_conductivity_by_wiedemann_franz_300K_W_per_m_K": 22, "plasma_energy_eV": 2.0, "plasma_energy_by_axis_eV": {"a": 1.9, "c": 2.3}, "root_mean_square_fermi_speed_1e6_m_per_s": 0.63, "states_of_both_spins_at_fermi_level_per_eV_per_atom": 0.06, "electron_phonon_coupling_lambda": 0.12, "transport_electron_phonon_coupling": 0.13, "phonon_energy_below_which_half_of_the_transport_coupling_lies_meV": 16, "phonon_energy_below_which_half_of_the_resistivity_at_77K_lies_meV": 13}, "structure": {"cell": {"a": 3.991, "c": 6.677}, "sites": [["Li", "1a", 0, 0, 0], ["Sm", "1b", 0, 0, 0.5], ["Cu", "2d", "1/3", "2/3", 0.1643], ["P", "2d", "1/3", "2/3", 0.769]], "relaxed_in": "r²SCAN", "starting_structure": "a calculated one from the Materials Project"}, "ground_state": {"method": "r²SCAN", "program": "our DFT code", "energy_above_hull_meV_per_atom": 0, "magnetic_order_without_4f_moments": "none"}, "notes_on_the_results": {"notes": ["In μΩ cm, the resistivity is 1207 times the transport coupling, λ_tr, over the square of the plasma energy in eV, times 0.94 for how fully 300 K excites the phonons, and times 0.96 for the rest: the current favours the states that scatter least, and the bands change within kT of the Fermi level. The rise with temperature and the value at 77 K are by Ziman's formula, which at 77 K lay 10 to 80% above the full Boltzmann equation in our tests.", "The wire is a square one along c, the best of three directions at right angles, whose walls scatter every electron diffusely. Wires in other directions may differ: in our two tests on cubic metals, they gave up to 7% more in NiAl, and about twice as much in ReO₃.", "The mean free path isn't scaled to the converged plasma energy, and its convergence with the mesh for the Fermi surface wasn't checked. With an eighth of the points on the mesh for the Fermi surface, the resistivity comes out 2% lower, and the wire's differs by under 1%. The full mesh's density of states is within 3% of the converged one. The phonons' own mesh wasn't refined. At q = (0.5, 0, 0) and q = (0.5, 0, 0.5) in the reciprocal axes of the cell that is given, where a distortion would double the primitive cell, the phonons are merely interpolated, so an instability there could be missed."]}, "run_times": {"this_property": ["Our DFT code, r²SCAN single point, 2 runs (6 atoms): 5 s (144 k-points) and 9 s (1,125 k-points) on 4 vCPUs (AMD EPYC).", "Our DFT code, r²SCAN relaxation (6 atoms, 450 k-points, 2 steps): 6 s on 4 vCPUs (AMD EPYC).", "Our DFT code, r²SCAN DFPT electron–phonon coupling with its ground state, Boltzmann resistivity and Eliashberg equations (6 atoms, 486 k-points, 18-point q-mesh, 9,216-point fine k- and q-mesh): 7.9 min on 60 vCPUs (AMD EPYC).", "Together these used 7.9 vCPU-hours."]}}